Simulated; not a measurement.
{"property": "capture of carriers at a defect's level", "host": "zinc-blende GaAs", "formula": "GaAs", "space_group": "F-43m", "defect": "an interstitial As", "symbol": "As_i", "level": "(+1/0)", "method": "Every value is calculated by DFT, and not measured, in our plane-wave PAW DFT code. Each is under its method's name: the screened hybrid HSE06; DD-r²SCAN, which is r²SCAN with a share of 1/ε∞ = 0.086 of unscreened exact exchange; the middle-range hybrid HISS; or plain r²SCAN, whose gap is too narrow. The cell has 216 sites, on r²SCAN's lattice, with one mean-value k-point and smooth cutoffs centred on 300 eV (HSE06 and HISS) and 360 eV (DD-r²SCAN and r²SCAN). The defect's runs and the band edges take large frozen cores for As. Each charge's start came from a search of many sites, shapes and spins in r²SCAN and HSE06. HSE06 relaxed those starts. To find two states that a downhill path joins, one charge's structure is then given the other charge and relaxed. Each method relaxed both states at those spins, and followed each along the line through the minima, with closed shells kept unpolarised. Lower electronic states were searched for at both minima's structures, and not at the other points. The points take a looser SCF tolerance than the default, which moved a test's energy by under 0.2 meV. Where the carrier leaves its orbital on the defect, the difference of the two curves is extended as a straight line. Levels have Kumagai and Oba's correction (Phys. Rev. B 89, 195205), and count from that method's own band edges. The ions beyond the cell are added, as a second vibration that a point charge displaces, to the relaxation energies, Huang–Rhys factors, light, barriers and cross-sections. Cross-sections follow Alkauskas, Yan and Van de Walle (Phys. Rev. B 90, 075202), on each method's anharmonic curves. All take HSE06's electron–phonon coupling with the bands within 26 meV of the edge, uncorrected for the cell's charge, and a point charge's Sommerfeld factor at HSE06's harmonic mean mass. That analysis is by our own code. There is no spin–orbit coupling, dispersion term, vibrational entropy or narrowing of the gap by vibrations.", "lab_check": {"result": "This kind missed most of the marks that were set before it was compared with measurements. Only its levels passed. The figures are HSE06's, mostly for Si, Ge and GaN, and no gate oxide or silicon nitride was checked.", "levels": "Passed in HSE06 and DD-r²SCAN, and missed in the other two. 55 of 57 were found, and missed by 0.13 eV on average (10% of the gap), and by up to 0.67. DD-r²SCAN's missed by 0.13, HISS's by 0.18 and r²SCAN's by 0.28. Differences within a host missed by 0.14 eV, which is 90% of their mean size, though those over 0.2 eV had the right sign in 93% of pairs. The only three in oxides (Ga₂O₃ and ZnO) were all about 0.4 eV too shallow (34 to 71% of their depth). HSE06's gaps of GaN and AlN are 8% too narrow, and the other hybrids' 5 to 16% too wide. Oxides' gaps may be further off.", "relaxation_energies": "Missed. 20 were too large by 0.17 eV on average (53% of the measured mean), as an offset and not a factor, and the other hybrids' were larger still. In GaN about 0.07 eV of that comes from how the measured ones are defined. Changes within a host were good to 28%, and those over 0.1 eV had the right sign in 96% of pairs. Ten phonon energies were 37% too low, largely as they leave out the ions beyond the cell.", "light": "Missed. All 16 energies were too low, by 0.45 eV on average (17%; DD-r²SCAN's missed by 12% and HISS's by 11%) and by up to 1.3 in ZnO, though changes over 0.2 eV within a host all had the right sign. Ten widths in GaN were within 11% on average, but their order was unreliable.", "cross_sections": "Missed badly. 30 of 44 got a value. The 16 that release under three times their relaxation energy were off by a median factor of 10, and by up to 10⁵. The other 14 were off by a median factor of about 6,000, and by up to 10¹⁰ or more, nearly all too low, as were all 7 at attractive centres.", "barriers": "Missed. The cross-sections' own had a value for only 11, which missed by 0.02 eV on average, or as much as their size. Of the 16 classical barriers on the curves, 8 were under 0.1 eV, and the rest were 0.12 to 2.3 eV. So a high barrier or a small cross-section here doesn't show that the real capture is slow."}, "known_error": "A random sample, of 69 levels of 25 defects, was repeated in HSE06 in a cell about twice as large, at one k-point. In gaps over 2 eV the levels moved by 0.3% of the gap on average, the relaxation energies by 1.5% of their mean and the barriers by 5% of theirs. In narrower gaps those were 1.3%, 7% and 27%, the last mostly in a few cases. Cross-sections typically moved under twofold, but at worst by over 10⁵ (in Ge). By the later, fuller set of those repeats, about one in nine distances between the minima, and one in seven Huang–Rhys factors, moved by 10% or more. Searching 26 crossings in all coordinates changed their barriers by about 20% of their mean, and lowered 5 by over 0.1 eV. In a small cell, VASP's HSE06 repeated 172 sums of the two relaxation energies to 0.3% of their mean in the wider gaps, and to 0.5% in the narrower. In one more it ended in another electronic state, and was 55% higher. A barrier that rests on an extended curve is rough. Searching 47 defects again, with three times the random moves, found a state that was over 0.1 eV lower at 5 of their 154 stable charges (3%), all in oxides.", "definitions": "Q is the mass-weighted distance along the straight line from the higher charge's minimum (x = 0) to the lower's (x = 1). A charge's relaxation energy is its energy at the other's structure above its own minimum. Its phonon energy is from the cell's curvature along Q about that minimum, and its Huang–Rhys factor counts the phonons in its relaxation. A barrier on the curves is the least classical energy at which the two states meet, with the carrier at its band's edge. Tunnelling or a crossing off the line can make a real activation energy far lower, and a repulsive centre's field adds to it. Marcus's is (released − λ)²/4λ, for the mean relaxation energy λ, where the two are within twofold. A capture is inverted if it releases more than the final charge's relaxation energy. Light's energies are vertical ones, between the level and that band's edge. They're given where they lie in the gap and both charges keep the carrier on the defect, and don't show that it glows. A width is at half height, for a Gaussian. It takes one vibration along the line for all those in the cell, and so is narrower than they would give wherever soft and stiff ones both take part. A cross-section is for direct capture by many phonons alone, into one final structure, and is the coefficient over √(3kT/m), with the density-of-states mass. It leaves out capture through excited or hydrogen-like states, other vibrations, Auger capture and light, so a real one can be far larger. The carrier is taken to be in its band, though many oxides trap holes by themselves. A host's atom between the sites, with an empty site beside it, has sometimes just swung aside by about 1 Å, with its bonds whole. A small v is a vacancy.", "notes_with_values_in_HSE06_unless_they_name_another_method": ["Some of these results are doubtful; see the notes after them."], "band_gap_eV": {"HSE06": 1.35, "DD-r²SCAN": 1.35, "HISS": 1.72, "r²SCAN": 0.96}, "level_above_valence_band_eV": {"HSE06": 0.36, "DD-r²SCAN": 0.3, "HISS": 0.45, "r²SCAN": 0.15}, "distance_between_the_minima_u½Å": {"HSE06": 3.18, "DD-r²SCAN": 3.85, "HISS": 5.09, "r²SCAN": 2.55}, "longest_move_of_an_atom_Å": {"HSE06": 0.16, "DD-r²SCAN": 0.22, "HISS": 0.3, "r²SCAN": 0.14}, "part_of_each_relaxation_energy_from_ions_beyond_the_cell_eV": 0.01, "states": [{"charge": 1, "net_spin_μB": 0, "structure_in_HSE06": "One As lies between the sites, with 1 As at 2.31 Å and 3 Ga at 2.42 to 2.75 Å. One As lies between the sites, with 1 As at 2.31 Å and 3 Ga at 2.42 to 2.74 Å. A 4-fold site of As is empty, 1.30 Å from the As and 1.30 Å from the As. Those two atoms are 2.31 Å apart.", "relaxation_energy_eV": {"HSE06": 0.17, "DD-r²SCAN": 0.18, "HISS": 0.25, "r²SCAN": 0.14}, "phonon_energy_meV": {"HSE06": 11, "DD-r²SCAN": 10, "HISS": 9, "r²SCAN": 13}, "Huang_Rhys_factor": {"HSE06": 14.0, "DD-r²SCAN": 18.0, "HISS": 27.0, "r²SCAN": 10.0}}, {"charge": 0, "net_spin_μB": 1, "structure_in_HSE06": "One As lies between the sites, with 1 As at 2.38 Å and 3 Ga at 2.38 to 2.59 Å. One As lies between the sites, with 3 Ga at 2.36 to 2.73 Å and 2 As at 2.38 to 2.99 Å. A 4-fold site of As is empty, 1.21 Å from the As and 1.37 Å from the As. Those two atoms are 2.38 Å apart.", "relaxation_energy_eV": {"HSE06": 0.18, "DD-r²SCAN": 0.17, "HISS": 0.22, "r²SCAN": 0.16}, "phonon_energy_meV": {"HSE06": 12, "DD-r²SCAN": 10, "HISS": 10, "r²SCAN": 14}, "Huang_Rhys_factor": {"HSE06": 14.0, "DD-r²SCAN": 16.0, "HISS": 21.0, "r²SCAN": 11.0}}], "electron_capture": {"reaction": "As_i(+1) + e⁻ → As_i(0)", "centre": "attractive", "energy_released_eV": {"HSE06": 0.99, "DD-r²SCAN": 1.04, "HISS": 1.26, "r²SCAN": 0.81}, "barrier_on_the_curves_eV": {"HSE06": 1.35, "DD-r²SCAN": "not found, as too few points count", "HISS": "not found, as the level stops moving", "r²SCAN": 0.57}, "Marcus's_barrier_eV": {"HSE06": 0.93, "DD-r²SCAN": 1.06, "HISS": 1.15, "r²SCAN": 0.73}, "emitted_light_eV": {"HSE06": 0.81, "DD-r²SCAN": 0.87, "HISS": 1.05, "r²SCAN": 0.65}, "its_width_at_0_K_eV": {"HSE06": 0.12, "DD-r²SCAN": 0.1, "HISS": 0.09, "r²SCAN": 0.12}, "absorbed_light_that_frees_the_carrier_eV": {"HSE06": 1.16, "DD-r²SCAN": 1.22, "HISS": 1.51, "r²SCAN": 0.95}, "doubts_on_the_cross_section": "In HSE06 the capture releases over three times its relaxation energy, where one vibration gives far too little, and other routes usually take over. The coupling along the line is very weak, as it is where symmetry forbids it, so other vibrations, or a band just past the edge, may carry the capture. An attractive centre often captures much faster through its hydrogen-like states.", "direct_multiphonon_cross_section_at_300_K_cm²": {"HSE06": "under 1e-24", "r²SCAN": "under 1e-24"}, "in_HSE06": {"coupling_eV_per_u½Å": 0.0002, "coupling_taken_at": "As_i(0)", "Sommerfeld_factor_at_300_K": 3.2}}, "hole_capture": {"reaction": "As_i(0) + h⁺ → As_i(+1)", "centre": "neutral", "energy_released_eV": {"HSE06": 0.36, "DD-r²SCAN": 0.3, "HISS": 0.45, "r²SCAN": 0.15}, "barrier_on_the_curves_eV": {"HSE06": 0.06, "DD-r²SCAN": 0.02, "HISS": 0.07, "r²SCAN": 0.0}, "Marcus's_barrier_eV": {"HSE06": 0.05, "DD-r²SCAN": 0.02, "HISS": 0.05, "r²SCAN": 0.0}, "emitted_light_eV": {"HSE06": 0.19, "DD-r²SCAN": 0.12, "HISS": 0.21}, "its_width_at_0_K_eV": {"HSE06": 0.11, "HISS": 0.11}, "absorbed_light_that_frees_the_carrier_eV": {"HSE06": 0.54, "DD-r²SCAN": 0.48, "HISS": 0.67, "r²SCAN": 0.3}, "direct_multiphonon_cross_section_at_300_K_cm²": {"HSE06": 9.6e-18, "DD-r²SCAN": 3.7e-17, "HISS": 1.4e-17, "r²SCAN": 2.9e-17}, "its_range_among_the_hybrids_in_decades": 0.6, "in_HSE06": {"coupling_eV_per_u½Å": 0.0005, "coupling_taken_at": "As_i(+1)", "Sommerfeld_factor_at_300_K": 1.0, "coefficient_at_300_K_cm³_per_s": 1.5e-10, "cross_section_cm²": {"150 K": 3.7e-18, "450 K": 1.3e-17}, "its_activation_energy_near_300_K_eV": 0.03}}, "agreement_between_methods": {"the_level_lies": {"in the gap's lower half": "HSE06, DD-r²SCAN, HISS and r²SCAN"}, "the_lower_barrier_on_the_curves_is": {"the hole's": "HSE06 and r²SCAN"}, "the_electron's_capture_is": {"inverted": "HSE06, DD-r²SCAN, HISS and r²SCAN"}, "the_hole's_capture_is": {"inverted": "HSE06, DD-r²SCAN, HISS and r²SCAN"}, "range_of_λ_among_the_hybrids_as_percent_of_its_mean": 28}, "atoms_in_HSE06": {"orbital_that_takes_the_carrier": "By Löwdin's projections at x = 0.5 and one k-point, which can make like atoms differ, it has 33% on As2 (mostly p) and 26% on As1 (mostly p), and 3% on the half of the atoms that is furthest from the defect.", "bonds_and_near_distances_that_change_most_Å_from_+1_to_0": ["Ga4–As1 2.746 → 2.589", "Ga3–As1 2.730 → 2.590", "As1–As2 2.312 → 2.381", "As2–Ga1 2.420 → 2.355", "Ga2–As1 2.420 → 2.380", "Ga5–As5 2.460 → 2.430"], "columns": "atom | place at x = 0, in Å from the defect's middle | move to x = 1, in Å | moments at x = 0 and 1, in μB | Bader charges likewise", "nearest_atoms": ["As1 | 0.20 0.82 0.82 | -0.07 -0.04 -0.05 | 0.00 0.21 | -0.34 -0.55", "As2 | 0.20 -0.82 -0.82 | -0.10 -0.09 -0.09 | 0.00 0.35 | -0.34 -0.44", "Ga1 | -1.97 -1.59 -1.57 | -0.07 -0.02 -0.04 | 0.00 0.02 | 0.75 0.75", "Ga2 | -1.97 1.57 1.59 | -0.01 0.00 -0.03 | 0.00 0.01 | 0.75 0.77", "Ga3 | 1.22 -1.60 1.59 | -0.06 0.13 -0.06 | 0.00 0.03 | 0.75 0.82", "Ga4 | 1.24 1.60 -1.60 | -0.08 -0.06 0.12 | 0.00 0.03 | 0.77 0.82", "As3 | -0.44 2.97 2.95 | 0.01 -0.02 -0.02 | 0.00 0.01 | -0.80 -0.80", "As4 | -0.44 -2.95 -2.97 | -0.02 -0.02 -0.02 | 0.00 0.01 | -0.80 -0.80", "As5 | 2.50 0.03 2.91 | 0.04 -0.02 0.01 | 0.00 0.04 | -0.74 -0.77", "Ga5 | 3.90 -1.43 4.30 | 0.03 0.01 0.01 | 0.00 0.01 | 0.80 0.80"]}, "curves_in_HSE06": {"columns": "x | Q in u½Å | the cell's energy in eV above its own minimum, of As_i(+1) | of As_i(0). Brackets mark a point that the curve leaves out, as one charge's electrons are changing their state there or before it, and a dash one that wasn't obtained.", "points": ["-3.86 | -12.27 | 2.615 | (3.679)", "-2.89 | -9.19 | 1.415 | 2.329", "-1.93 | -6.14 | 0.612 | 1.325", "-0.94 | -2.99 | 0.142 | 0.595", "0.00 | 0.00 | 0.000 | 0.166", "0.25 | 0.80 | 0.010 | 0.095", "0.50 | 1.59 | 0.039 | 0.043", "0.75 | 2.39 | 0.089 | 0.011", "1.00 | 3.18 | 0.159 | 0.000", "1.90 | 6.03 | 0.591 | 0.159", "2.71 | 8.62 | 1.273 | 0.640", "3.44 | 10.93 | (2.176) | 1.441", "4.14 | 13.16 | – | 2.645"]}, "host_crystal": {"primitive_cell_Å": ["2.8340 -2.8341 0.0000", "-2.8340 0.0000 -2.8340", "2.8340 2.8341 0.0000"], "supercell_matrix": [[3, 6, 3], [3, 0, 3], [3, 0, -3]], "nearest_image_Å": 17, "means_over_directions_in_r²SCAN": {"optical_permittivity": 11.67, "static_permittivity": 13.6, "mean_longitudinal_optical_phonon_meV": 36}, "masses_of_one_band_and_valley_in_HSE06": {"electron": {"density_of_states": 0.061, "harmonic_mean": 0.061}, "hole": {"density_of_states": 0.58, "harmonic_mean": 0.13}}}, "notes_on_the_results": {"notes_with_values_in_HSE06_unless_they_name_another_method": ["This As_i(+1) lies 0.52 eV above the lowest that was found at that charge, and so is metastable. The level between the two charges' lowest states is at 0.88 eV from the valence band's edge.", "In HISS the level stops moving along the line before it reaches the conduction band. An excited state, which an extended curve may follow, or other motions could still take it there, so this doesn't show that electrons are captured slowly.", "In this host bonds that should be equal can come out slightly unequal. "]}, "run_times": ["HSE06 relaxation and search for lower electronic states in our DFT code, 4 runs (217 atoms): 24 to 56 s each on one H100.", "HSE06 in our DFT code: both charges' relaxations, the points of both curves, and the searches for lower electronic states (217 atoms): 237 s on one H100.", "HSE06 relaxation of the perfect supercell, and band edges in the primitive cell, in our DFT code (216 atoms): 13 s on one H200.", "HSE06 electron–phonon couplings with the band edges in our DFT code (217 atoms): 197 s on one H100.", "DD-r²SCAN in our DFT code: both charges' relaxations, the points of both curves, and the searches for lower electronic states (217 atoms): 353 s on one H100.", "DD-r²SCAN relaxation of the perfect supercell, and band edges in the primitive cell, in our DFT code (216 atoms): 17 s on one H100.", "HISS in our DFT code: both charges' relaxations, the points of both curves, and the searches for lower electronic states (217 atoms): 295 s on one H100.", "HISS relaxation of the perfect supercell, and band edges in the primitive cell, in our DFT code (216 atoms): 24 s on one H100.", "r²SCAN in our DFT code: both charges' relaxations, the points of both curves, and the searches for lower electronic states (217 atoms): 2,299 s on 32 vCPUs (AMD EPYC 9755).", "r²SCAN relaxation of the perfect supercell, and band edges in the primitive cell, in our DFT code (216 atoms): 34 s on 32 vCPUs (AMD EPYC)."]}